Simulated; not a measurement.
{"material": "MgCu₂ on 3C-SiC(001)", "family": "contacts to silicon carbide", "design": {"semiconductor": "3C-SiC", "face": "(001)", "contact": "MgCu2"}, "name": "MgCu₂ on 3C-SiC(001)", "semiconductor": "3C-SiC", "semiconductor_face": "(001)", "contact": "MgCu2", "contact_structure": "relaxed from COD 1524810", "contact_space_group": "Fd-3m", "spin": "none, so any magnetic order is left out", "terminating_element": null, "segregated_element": null, "method": "Periodic cells of alternating semiconductor and contact, each with two interfaces and its own orientation of the contact, which takes the strain. The learned potential PET-MAD chose each cell's endings and arrangement. Our DFT code then relaxed all but the semiconductor's middle in r²SCAN (PAW, 480 eV). A barrier joins r²SCAN's Fermi level to the bulk's HSE06 band edges through the electrostatic potential in that middle, with spin–orbit coupling in the valence edge. It and the interface energy are means of the cell's two interfaces. The interface energy is against the bulk semiconductor and the strained contact, whose strain energy is the learned potential's, at the chemical potentials given, which are in the middle of any range that is left free, and against the pure element for any added atoms. That with no reservoir has each cell at the potentials that favour it least, of those that the two crystals allow. A relaxation has settled once its forces are under 0.12 eV/Å and the next step promises under 0.03 eV, or once they are under 0.35 eV/Å and two steps have gained under 0.03 eV.", "check_against_measurements": {"summary": "This method failed its comparison with measurements on such contacts. Against 8 published barriers of cleanly laid or reacted contacts on bare 6H-SiC, it was 0.39 eV off (root mean square), and 0.18 eV too high on average. Seven more, on oxygen-covered 3C-SiC, were 0.71 eV too low. Over all 15, the difference between two contacts was 0.51 eV off, which is worse than the 0.41 eV of predicting none, and had the right sign in only 12 of 23 pairs that differ by 0.2 eV or more. Most compounds, and interface energies, are unchecked. The calculated gaps are 0.11 to 0.14 eV under the measured ones in Hara's thesis (Kyoto University). So these values are this method's, and aren't known to be a real contact's.", "properties": {}}, "notes": ["with one cell, the barrier is that of the arrangement found, and another search could give a different one", "every interface is clean and at 0 K; the search lets the outer 3 to 4 Å of each crystal mix, which for a reactive metal can take up most or all of the contact, as that may be only 11 Å thick", "the search is short and can miss the lowest arrangement, and the barriers have no image lowering or band bending", "the k-mesh is shifted to leave out the zone's centre, so states at a band's very edge aren't sampled; a negative barrier means that the Fermi level lies in the band, and its size is rough", "VASP supplied the band edges' small steps from the k-mesh to the true extrema, and the spin–orbit shift"], "electron_barrier_eV": 0.48, "hole_barrier_eV": 1.74, "hse06_band_gap_eV": 2.22, "interface_energy_J_per_m2": 1.92, "interface_energy_with_no_reservoir_J_per_m2": 2.31, "values_are": "means over the cells", "cells_without_a_result": 0, "barrier_standard_error_eV": 0.27, "barrier_standard_error_is": "from the 0.27 eV by which such a contact's cells usually scatter", "chemical_potentials_against_the_elements_eV": {"Si": -0.36, "C": -0.36, "Mg": -0.19, "Cu": -0.1}, "cells": [{"contact_face": "(100)", "contact_strains_percent": [-1.1, -1.1], "area_angstrom2": 47.4, "formula": "C45Cu32Mg17Si51", "electron_barrier_eV": 0.48, "hole_barrier_eV": 1.74, "interface_energy_J_per_m2": 1.92, "rough_electron_barriers_at_the_semiconductors_upper_and_lower_faces_from_the_field_in_its_middle_eV": [0.42, 0.55], "k_mesh": [4, 4, 1], "largest_force_eV_per_angstrom": 0.052, "relaxation_settled": true, "thickest_mixed_layer_angstrom": 0.2, "contact_atoms": 49, "contact_atoms_over_3.6_angstrom_from_the_semiconductors": 33, "structure_from_the_learned_potential": {"lattice_angstrom": [[3.079, 6.157, 0.0], [-6.157, 3.079, 0.0], [-2.101, 0.109, 36.212]], "species": ["Cu", "Cu", "Cu", "Cu", "Mg", "Mg", "Cu", "Cu", "Cu", "Cu", "Mg", "Mg", "Si", "Si", "Si", "Si", "Si", "C", "C", "C", "C", "C", "Si", "Si", "Si", "Si", "Si", "C", "C", "C", "C", "C", "Si", "Si", "Si", "Si", "Si", "C", "C", "C", "C", "C", "Si", "Si", "Si", "Si", "Si", "C", "C", "C", "C", "C", "Si", "Si", "Si", "Si", "Si", "C", "C", "C", "C", "C", "Si", "Si", "Si", "Si", "Si", "C", "C", "C", "C", "C", "Si", "Si", "Si", "Si", "Si", "C", "C", "C", "C", "C", "Si", "Si", "Si", "Si", "Si", "C", "C", "C", "C", "C", "Si", "Si", "Si", "Si", "Si", "C", "C", "C", "C", "C", "Si", "Si", "Si", "Si", "Si", "Mg", "Si", "Cu", "Cu", "Cu", "Cu", "Mg", "Mg", "Cu", "Cu", "Cu", "Cu", "Mg", "Mg", "Cu", "Cu", "Cu", "Cu", "Mg", "Mg", "Cu", "Cu", "Cu", "Cu", "Mg", "Mg", "Cu", "Cu", "Cu", "Cu", "Mg", "Mg", "Cu", "Cu", "Cu", "Cu", "Mg", "Mg"], "cartesian_positions_angstrom": [[-0.352, 4.058, -14.356], [0.417, 1.795, -14.353], [-1.143, 6.425, -14.28], [-4.971, 2.541, -14.263], [1.569, 6.028, -13.823], [-3.058, 4.48, -13.172], [-1.176, 2.529, -12.569], [1.204, 3.227, -12.454], [-0.337, 7.894, -12.34], [-2.75, 7.286, -12.301], [-0.409, 5.285, -12.082], [-5.731, 3.647, -11.979], [1.761, 4.546, -10.455], [-1.812, 1.593, -10.454], [-1.492, 7.679, -10.302], [-4.235, 4.705, -10.266], [-1.9, 4.58, -10.231], [1.538, 6.155, -9.39], [-4.62, 3.104, -9.254], [-1.575, 3.033, -9.238], [-4.58, 6.21, -9.221], [-1.544, 6.149, -9.204], [-0.015, 0.03, -8.216], [-0.003, 3.078, -8.202], [0.02, 6.134, -8.2], [-3.09, 3.065, -8.133], [-3.07, 6.184, -8.113], [-0.007, 1.547, -7.102], [0.006, 4.61, -7.099], [0.003, 7.67, -7.083], [-3.083, 7.74, -7.08], [-3.081, 4.619, -7.061], [-1.537, 1.538, -5.992], [-4.627, 4.619, -5.988], [1.536, 4.624, -5.99], [-1.539, 7.7, -5.989], [-1.532, 4.619, -5.989], [-4.617, 3.081, -4.901], [1.537, 3.082, -4.904], [1.538, 6.159, -4.9], [-1.537, 3.078, -4.904], [-1.541, 6.159, -4.903], [0.0, 6.157, -3.81], [-3.079, 3.079, -3.81], [-3.079, 6.157, -3.81], [0.0, 0.0, -3.81], [0.0, 3.079, -3.81], [-3.079, 1.539, -2.721], [-3.079, 4.618, -2.721], [-3.079, 7.696, -2.721], [0.0, 1.539, -2.721], [0.0, 4.618, -2.721], [1.539, 4.618, -1.633], [-1.539, 1.539, -1.633], [-1.539, 4.618, -1.633], [-1.539, 7.696, -1.633], [-4.618, 4.618, -1.633], [1.539, 6.157, -0.544], [-1.539, 3.079, -0.544], [-1.539, 6.157, -0.544], [-4.618, 3.079, -0.544], [1.539, 3.079, -0.544], [-3.079, 6.157, 0.544], [0.0, 0.0, 0.544], [0.0, 3.079, 0.544], [0.0, 6.157, 0.544], [-3.079, 3.079, 0.544], [-3.079, 7.696, 1.633], [0.0, 1.539, 1.633], [0.0, 4.618, 1.633], [-3.079, 1.539, 1.633], [-3.079, 4.618, 1.633], [-1.539, 4.618, 2.721], [-1.539, 7.696, 2.721], [-4.618, 4.618, 2.721], [1.539, 4.618, 2.721], [-1.539, 1.539, 2.721], [-1.539, 6.157, 3.81], [-4.618, 3.079, 3.81], [1.539, 3.079, 3.81], [1.539, 6.157, 3.81], [-1.539, 3.079, 3.81], [-0.001, 3.071, 4.901], [0.003, 6.153, 4.895], [-3.074, 3.075, 4.894], [-3.08, 6.152, 4.897], [-0.003, 0.008, 4.896], [-3.077, 7.705, 5.976], [-3.035, 1.536, 5.987], [-0.019, 4.61, 5.99], [-3.1, 4.607, 5.994], [-0.005, 1.54, 6.014], [-1.504, 7.695, 7.02], [1.53, 4.625, 7.053], [-1.571, 4.587, 7.079], [-4.63, 4.615, 7.105], [-1.52, 1.544, 7.135], [-1.55, 6.158, 8.07], [-4.57, 3.048, 8.147], [1.503, 3.102, 8.146], [1.567, 6.153, 8.214], [-1.57, 3.076, 8.273], [-3.077, 6.424, 9.121], [-0.066, 5.967, 9.174], [-2.964, 8.778, 9.217], [0.014, 3.386, 9.308], [-3.15, 3.001, 9.403], [-1.254, 1.104, 10.7], [-3.027, 5.037, 10.963], [-0.642, 7.394, 11.08], [-0.241, 4.904, 11.198], [-4.884, 3.38, 11.29], [0.648, 2.676, 11.424], [-3.603, 7.657, 12.067], [-2.058, 3.085, 12.491], [-1.723, 5.78, 12.936], [0.602, 6.487, 13.068], [-4.016, 4.935, 13.132], [-0.171, 1.128, 13.184], [-4.443, 2.239, 13.95], [0.302, 3.851, 13.98], [2.137, 5.731, 14.878], [-1.727, 1.875, 14.899], [-2.442, 4.226, 14.888], [-3.202, 6.516, 14.838], [-5.139, 4.582, 15.729], [-0.546, 6.123, 15.714], [-0.913, 3.427, 16.62], [1.398, 4.183, 16.619], [-2.457, 8.051, 16.617], [-3.232, 2.673, 16.63], [-2.844, 5.359, 17.494], [-1.301, 0.731, 17.484], [0.619, 2.656, 18.382], [-0.146, 4.968, 18.366], [-0.921, 7.28, 18.372], [-4.768, 3.434, 18.384], [-3.616, 7.662, 19.267], [-2.071, 3.042, 19.252], [0.651, 6.505, 20.085], [-0.144, 1.11, 20.142], [-4.002, 4.986, 20.148], [-1.712, 5.735, 20.09], [-4.437, 2.379, 21.039], [0.277, 3.719, 21.056]]}, "structure_relaxed_in_r2scan": {"lattice_angstrom": [[3.079, 6.157, 0.0], [-6.157, 3.079, 0.0], [-2.114, 0.1, 36.189]], "species": ["Cu", "Cu", "Cu", "Cu", "Mg", "Mg", "Cu", "Cu", "Cu", "Cu", "Mg", "Mg", "Si", "Si", "Si", "Si", "Si", "C", "C", "C", "C", "C", "Si", "Si", "Si", "Si", "Si", "C", "C", "C", "C", "C", "Si", "Si", "Si", "Si", "Si", "C", "C", "C", "C", "C", "Si", "Si", "Si", "Si", "Si", "C", "C", "C", "C", "C", "Si", "Si", "Si", "Si", "Si", "C", "C", "C", "C", "C", "Si", "Si", "Si", "Si", "Si", "C", "C", "C", "C", "C", "Si", "Si", "Si", "Si", "Si", "C", "C", "C", "C", "C", "Si", "Si", "Si", "Si", "Si", "C", "C", "C", "C", "C", "Si", "Si", "Si", "Si", "Si", "C", "C", "C", "C", "C", "Si", "Si", "Si", "Si", "Si", "Mg", "Si", "Cu", "Cu", "Cu", "Cu", "Mg", "Mg", "Cu", "Cu", "Cu", "Cu", "Mg", "Mg", "Cu", "Cu", "Cu", "Cu", "Mg", "Mg", "Cu", "Cu", "Cu", "Cu", "Mg", "Mg", "Cu", "Cu", "Cu", "Cu", "Mg", "Mg", "Cu", "Cu", "Cu", "Cu", "Mg", "Mg"], "cartesian_positions_angstrom": [[-0.336, 4.051, -14.38], [0.419, 1.819, -14.374], [-1.125, 6.438, -14.279], [-4.956, 2.549, -14.255], [1.575, 6.032, -13.819], [-3.047, 4.484, -13.14], [-1.172, 2.544, -12.572], [1.209, 3.245, -12.462], [-0.325, 7.902, -12.314], [-2.74, 7.283, -12.291], [-0.405, 5.284, -12.098], [-5.707, 3.675, -12.026], [1.76, 4.528, -10.452], [-1.784, 1.602, -10.458], [-1.509, 7.672, -10.304], [-4.243, 4.686, -10.263], [-1.895, 4.587, -10.239], [1.539, 6.151, -9.396], [-4.618, 3.084, -9.241], [-1.574, 3.036, -9.231], [-4.586, 6.196, -9.213], [-1.549, 6.157, -9.193], [-0.015, 0.026, -8.21], [-0.005, 3.075, -8.198], [0.017, 6.127, -8.197], [-3.088, 3.058, -8.129], [-3.072, 6.182, -8.107], [-0.006, 1.544, -7.094], [0.004, 4.607, -7.089], [0.006, 7.667, -7.076], [-3.086, 7.734, -7.069], [-3.082, 4.615, -7.056], [-1.536, 1.537, -5.991], [-4.627, 4.616, -5.988], [1.534, 4.622, -5.988], [-1.539, 7.698, -5.989], [-1.534, 4.616, -5.988], [-4.616, 3.078, -4.897], [1.537, 3.079, -4.899], [1.538, 6.158, -4.896], [-1.537, 3.076, -4.898], [-1.541, 6.157, -4.899], [0.0, 6.157, -3.81], [-3.079, 3.079, -3.81], [-3.079, 6.157, -3.81], [0.0, 0.0, -3.81], [0.0, 3.079, -3.81], [-3.079, 1.539, -2.721], [-3.079, 4.618, -2.721], [-3.079, 7.696, -2.721], [0.0, 1.539, -2.721], [0.0, 4.618, -2.721], [1.539, 4.618, -1.633], [-1.539, 1.539, -1.633], [-1.539, 4.618, -1.633], [-1.539, 7.696, -1.633], [-4.618, 4.618, -1.633], [1.539, 6.157, -0.544], [-1.539, 3.079, -0.544], [-1.539, 6.157, -0.544], [-4.618, 3.079, -0.544], [1.539, 3.079, -0.544], [-3.079, 6.157, 0.544], [0.0, 0.0, 0.544], [0.0, 3.079, 0.544], [0.0, 6.157, 0.544], [-3.079, 3.079, 0.544], [-3.079, 7.696, 1.633], [0.0, 1.539, 1.633], [0.0, 4.618, 1.633], [-3.079, 1.539, 1.633], [-3.079, 4.618, 1.633], [-1.539, 4.618, 2.721], [-1.539, 7.696, 2.721], [-4.618, 4.618, 2.721], [1.539, 4.618, 2.721], [-1.539, 1.539, 2.721], [-1.539, 6.157, 3.81], [-4.618, 3.079, 3.81], [1.539, 3.079, 3.81], [1.539, 6.157, 3.81], [-1.539, 3.079, 3.81], [-0.001, 3.074, 4.903], [0.003, 6.156, 4.897], [-3.075, 3.078, 4.896], [-3.081, 6.156, 4.899], [-0.003, 0.01, 4.899], [-3.074, 7.709, 5.974], [-3.035, 1.539, 5.981], [-0.019, 4.613, 5.986], [-3.101, 4.61, 5.99], [-0.006, 1.542, 6.009], [-1.497, 7.701, 7.017], [1.531, 4.629, 7.05], [-1.575, 4.593, 7.077], [-4.635, 4.619, 7.106], [-1.52, 1.548, 7.137], [-1.54, 6.161, 8.064], [-4.574, 3.051, 8.139], [1.506, 3.106, 8.133], [1.562, 6.154, 8.211], [-1.569, 3.086, 8.273], [-3.076, 6.436, 9.111], [-0.063, 5.974, 9.177], [-2.967, 8.787, 9.226], [0.025, 3.376, 9.308], [-3.158, 3.04, 9.395], [-1.231, 1.092, 10.736], [-3.061, 5.062, 10.968], [-0.617, 7.403, 11.078], [-0.225, 4.914, 11.196], [-4.898, 3.374, 11.29], [0.641, 2.689, 11.432], [-3.608, 7.668, 12.127], [-2.056, 3.088, 12.494], [-1.732, 5.76, 12.936], [0.598, 6.478, 13.074], [-4.044, 4.94, 13.148], [-0.172, 1.11, 13.216], [-4.433, 2.234, 13.935], [0.303, 3.846, 13.996], [2.148, 5.718, 14.894], [-1.743, 1.858, 14.907], [-2.45, 4.214, 14.887], [-3.194, 6.508, 14.852], [-5.131, 4.57, 15.721], [-0.557, 6.117, 15.703], [-0.909, 3.418, 16.61], [1.402, 4.174, 16.634], [-2.443, 8.034, 16.633], [-3.236, 2.672, 16.631], [-2.849, 5.357, 17.491], [-1.295, 0.725, 17.485], [0.61, 2.656, 18.387], [-0.148, 4.978, 18.35], [-0.903, 7.277, 18.376], [-4.774, 3.435, 18.384], [-3.613, 7.661, 19.276], [-2.07, 3.041, 19.236], [0.663, 6.482, 20.08], [-0.146, 1.111, 20.133], [-4.004, 4.989, 20.133], [-1.718, 5.737, 20.074], [-4.455, 2.384, 21.054], [0.294, 3.705, 21.078]]}}], "notes_on_the_results": {"notes": ["the search could add or remove atoms at the chemical potentials given, as if from a reservoir, and the interface energy includes what that gained; had the two crystals been their only source, with pure elements left over, the same cells would give 2.31 J/m², or less if those elements reacted in turn"]}, "run_times": ["structure search with the learned potential PET-MAD (145 atoms): 771 s on 16 vCPUs (AMD EPYC).", "r²SCAN relaxation in our DFT code (145 atoms): 90 s on 16 vCPUs (Intel Xeon).", "r²SCAN single point in our DFT code (145 atoms): 591 s on 16 vCPUs (Intel Xeon)."]}